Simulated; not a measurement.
{"formula": "Ca5Ga2Sn", "space_group": "I4/mcm", "property": "relaxed structure and formation energy", "method": {"name": "r²SCAN", "program": "dft", "known_error": "On alloys and other crystals with few anions or none in our tests, it missed measured formation enthalpies by 0.05 eV per atom and volumes by 1.5% on average. Its competing phases and elements may have used any of our builds. Put on one zero, their energies agreed within 0.13 meV per atom in nine of ten, but about one magnetic run in fifty ended in another state."}, "notes": ["A learned potential took the relaxation's first steps, and DFT finished it. No distortion of lower symmetry was looked for, except any that an order of spins or orbitals brings, so the crystal may be unstable against one.", "The values with spin–orbit coupling rest on a further run, with no atom moved and the spins started along c. All the others leave it out.", "The hull is built from a list of measured and predicted phases of these elements, in the same method. Most of those were relaxed by a learned potential and then loosely by DFT, which in a few left the potential's cell as it was.", "The states at the Fermi level are averaged over about 0.1 eV.", "A label such as Ca1 counts that element's sites, in the structure's order.", "The formation energy is relative to fcc Ca, α-Ga and grey Sn.", "Our list of phases has no other structure of this formula, so none was compared.", "r²SCAN puts grey tin, the reference for Sn, about 0.1 eV per atom too far below white tin, the metal (against the real difference in Mehl et al., arXiv:2010.07168). So a metal's formation energy can be about 0.1 eV too high for each Sn atom, as our fit to measured intermetallics also finds, with a wide scatter. That changes its energy above the hull only where elemental Sn is a competing phase."], "caution": "Some of these results are doubtful; see the notes after them.", "structure": {"cell": {"a": 8.059, "c": 14.741}, "sites": [["Ca", "4c", 0, 0, 0], ["Ca", "16l", 0.1804, 0.6804, 0.1373], ["Ga", "8h", 0.3904, 0.8904, 0], ["Sn", "4a", 0, 0, 0.25]], "relaxed_in": "r²SCAN", "before_relaxation": {"source": "a calculated one from the Alexandria database", "space_group": "I4/mcm", "cell": {"a": 8.074, "c": 14.797}, "sites": [["Ca", "4c", 0, 0, 0], ["Ca", "16l", 0.1782, 0.6782, 0.1388], ["Ga", "8h", 0.3886, 0.8886, 0], ["Sn", "4a", 0, 0, 0.25]]}}, "values": {"formation_energy_eV_per_atom": -0.575, "energy_above_hull_meV_per_atom": 1, "cohesive_energy_eV_per_atom": 2.99, "band_gap_eV": 0.0, "states_at_fermi_level_per_eV_per_atom": 0.53, "unenhanced_sommerfeld_coefficient_mJ_per_K2_per_mol_of_atoms": 1.25, "density_g_per_cm3": 3.18, "volume_Å3_per_atom": 29.92, "magnetic_order": "antiferromagnetic", "kind_of_order_is_decided_in_this_method": false, "net_moment_μB_per_formula_unit": 0.0, "formation_energy_with_spin_orbit_eV_per_atom": -0.576, "band_gap_with_spin_orbit_eV": 0.0, "states_at_fermi_level_with_spin_orbit_per_eV_per_atom": 0.53, "dimensions_of_bonding": 3, "is_polar": false, "nearest_neighbours_Å": {"Ga–Ga": 2.5, "Ca–Ga": 3.13, "Ca–Sn": 3.39}, "neighbours": {"Ca1": "4 Ga at 3.27 Å, 8 Ca at 3.58 Å and 2 Sn at 3.69 Å", "Ca2": "3 Ga (1 at 3.13 and 2 at 3.14 Å), 2 Sn at 3.39 Å and 3 Ca (2 at 3.58 and 1 at 3.68 Å)", "Ga": "1 Ga at 2.50 Å and 8 Ca (2 at 3.13, 4 at 3.14 and 2 at 3.27 Å)", "Sn": "10 Ca (8 at 3.39 and 2 at 3.69 Å)"}, "lowest_mixture_of_other_formulas": [{"formula": "Ca8Ga7", "space_group": "P2_13", "share_of_atoms": 0.399, "formation_energy_eV_per_atom": -0.519, "structure_is_by_analogy": true}, {"formula": "Ca2Sn", "space_group": "Pnma", "share_of_atoms": 0.375, "formation_energy_eV_per_atom": -0.766, "structure_is_from": "the Materials Project"}, {"formula": "Ca28Ga11", "space_group": "Imm2", "share_of_atoms": 0.226, "formation_energy_eV_per_atom": -0.362, "structure_is_from": "the Materials Project"}], "energy_above_that_mixture_meV_per_atom": 1}, "notes_on_the_results": {"notes": ["The relaxed crystal is itself among the listed phases, one from Alexandria.", "The magnetic order is undecided, since the lowest states are too close to rank with confidence. Only some starts reach its moments, and DFT often gives such a metal moments that the real one lacks, so this one's may not be real."]}, "run_times": {"relaxation_and_ground_state": ["The learned potential PET-MAD, first guess at the structure, which DFT may not use (16 atoms): 15 s on 4 vCPUs (AMD EPYC).", "r²SCAN single point, 7 runs (16 atoms): from 10 s (75 k-points, light settings) to 43 s (3×3×3 k-mesh, spin-polarised) on 4 vCPUs (AMD EPYC), summing to 3.2 min.", "r²SCAN single point, 5 runs (spin-polarised): from 16 s (16 atoms, 75 k-points, light settings) to 33 s (32 atoms, 100 k-points) on 16 vCPUs (AMD EPYC), summing to 1.9 min.", "r²SCAN relaxation (16 atoms, 75 k-points, 5 steps): 11 s on 16 vCPUs (AMD EPYC).", "r²SCAN single point with band energies (32 atoms, 100 k-points, bands at 45 k-points, spin-polarised): 92 s on 16 vCPUs (AMD EPYC).", "r²SCAN single point with density of states (32 atoms, 18 k-points, 144-point k-mesh for the density of states, spin-polarised): 42 s on 16 vCPUs (AMD EPYC).", "r²SCAN+SOC single point with density of states (32 atoms, 18 k-points, 144-point k-mesh for the density of states): 3.0 min on 16 vCPUs (AMD EPYC).", "Together these used 2.2 vCPU-hours."]}}